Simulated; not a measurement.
{"formula": "ScPdAgGa", "space_group": "F-43m", "property": "optical response and colour of a metal", "method": {"name": "r²SCAN", "program": "dft", "known_error": "In our tests on 21 metals, its reflectance near 633 nm missed the measured one by 4 percentage points in the median, but by 19 to 28 in copper, TiN and AuAl₂, and in an earlier test by 38 in VN."}, "notes": ["The spectrum is that of independent particles, without local fields or spin–orbit coupling. The free electrons' damping isn't calculated, but taken as 0.1 eV. The transitions between bands are smeared by 0.1 eV, and their lifetimes, which would smooth peaks and dips, are left out.", "A reflectance is a flat surface's at normal incidence, and the colour is that of its mirror reflection in daylight. They and ε are means over polarisations. The film is free-standing and has that mean ε, and the sunlight is AM1.5G. The sphere is far smaller than the wavelength, and a value for a range is a mean over photon energy. The dip is the lowest clear local minimum from 390 to 750 nm, and its place is only rough.", "r²SCAN puts the filled d bands of Ag too high, so any transitions from them begin too low, in a true metal by some tenths of an eV.", "The lowest plasmon is taken as the first energy at which ε₁ rises through zero with an ε₂ under 2, or under 5 if that zero is sharp. The strongest peak of energy loss can lie far higher. Over 8 eV ε₁ often grazes zero, so the plasmon can be many eV wide, and another zero could have counted. Its energy hasn't been tested against measurement."], "values": {"unscreened_plasma_energy_of_free_electrons_eV": 4.89, "lowest_plasmon_eV": 12.83, "interband_onset_eV": null, "reflectance_percent": {"450 nm": 35, "550 nm": 40, "633 nm": 62, "650 nm": 65}, "permittivity_at_633_nm": {"ε1": -7.1, "ε2": 8.8}, "dip_in_reflectance": {"wavelength_nm": 480, "reflectance_percent": 33}, "interband_ε2": {"0.5 eV": 71, "0.75 eV": 30, "1 eV": 15, "1.25 eV": 33, "1.5 eV": 25, "2 eV": 8.0, "3 eV": 9.8, "5 eV": 12}, "plasmonic_quality_−ε1/ε2_at_633_nm": 0.81, "colour_CIELAB": {"L*": 72, "a*": 13, "b*": 11, "C*": 17}, "sunlight_absorbed_by_an_opaque_piece_percent": 42, "daylight_through_a_10_nm_film_percent": 47, "absorption_of_a_small_sphere_in_water_um2_per_um3": {"400 to 700 nm": 22, "700 to 1350 nm": 5.5}, "mean_interband_ε2_from_800_to_2500_nm": 31}, "structure": {"cell": {"a": 6.44}, "sites": [["Sc", "4a", 0, 0, 0], ["Pd", "4c", 0.25, 0.25, 0.25], ["Ag", "4d", 0.75, 0.75, 0.75], ["Ga", "4b", 0.5, 0.5, 0.5]], "relaxed_in": "r²SCAN", "starting_structure": "a calculated one from the Open Quantum Materials Database"}, "ground_state": {"method": "r²SCAN", "program": "dft", "energy_above_hull_meV_per_atom": 100, "magnetic_order": "none"}, "notes_on_the_results": {"notes": ["The mean ε₁ first rises through zero at 1.11 eV, but with an ε₂ of 21 that is too damped to count as a plasmon. The lowest zero that is sharp, or has little loss, is the plasmon at 12.83 eV.", "Up to 8 eV, the mean ε₂ of the transitions between bands has local peaks of 36 at 1.3 eV, 15 at 3.3 eV and 12 at 5.0 eV. It is already over 1 at 0.3 eV, the lowest energy that is looked at, so no onset is given. A clear window, in which it stays under 1 just above the plasmon, is looked for only where the plasmon lies under 5 eV.", "Between 0.5 and 5 eV, a small sphere of it in water absorbs with its most prominent peak at 2.15 eV, where its cross-section for each volume is 30 μm² per μm³ and ε is −2.4 + 7.6i. By 5 eV that cross-section has risen further, to 44. The sphere's plasmon needs ε₁ near −3.5 and a small ε₂."]}, "run_times": {"this_property": ["r²SCAN single point with independent-particle optics (4 atoms, 1,024 k-points, 63 bands, k·p interpolation between the k-points): 31 s on 4 vCPUs (Intel Xeon)."]}}